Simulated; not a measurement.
{"formula": "Ag3WCl8", "space_group": "C222", "property": "relaxed structure and formation energy", "method": {"name": "r²SCAN+U+rVV10 (U = 3 eV on W)", "program": "dft", "known_error": "On oxides and halides with a U in our tests, it missed measured formation enthalpies by 0.03 eV per atom and volumes by 2% on average. Its competing phases and elements may have used any of our builds. Put on one zero, their energies agreed within 0.13 meV per atom in nine of ten, but about one magnetic run in fifty ended in another state."}, "notes": ["A learned potential took the relaxation's first steps, and DFT finished it. No distortion of lower symmetry was looked for, except any that an order of spins or orbitals brings, so the crystal may be unstable against one.", "The values with spin–orbit coupling rest on a further run, with no atom moved and the spins started along c. All the others leave it out.", "The hull is built from a list of measured and predicted phases of these elements, in the same method. Most of those were relaxed by a learned potential and then loosely by DFT, which in a few left the potential's cell as it was.", "The energies of the metals with a U, and of O₂, F₂ and Cl₂, each have a shift that is fitted to measured formation enthalpies.", "A label such as Ag1 counts that element's sites, in the structure's order.", "The formation energy is relative to fcc Ag, W's fitted energy and Cl₂'s fitted energy.", "Our list of phases has no other structure of this formula, so none was compared.", "The formation energy isn't corrected for spin–orbit coupling.", "The magnetic orders were compared without spin–orbit coupling, which is strong on W, and can change which is lowest.", "r²SCAN+U+rVV10 can choose the wrong magnetic order, or give one to a crystal that really has none.", "A U can give moments to a compound with one d electron that really has none, as it does the metal SrVO₃, and VO₂, whose ions really pair."], "caution": "Some of these results are doubtful; see the notes after them.", "structure": {"cell": {"a": 8.859, "b": 8.246, "c": 8.306}, "sites": [["Ag", "2a", 0, 0, 0], ["Ag", "4k", 0.25, 0.25, 0.8719], ["W", "2d", 0, 0, 0.5], ["Cl", "4g", 0, 0.3007, 0], ["Cl", "4h", 0, 0.2762, 0.5], ["Cl", "8l", 0.1936, 0.0115, 0.3007]], "relaxed_in": "r²SCAN+U+rVV10 (U = 3 eV on W)", "before_relaxation": {"source": "a calculated one from the Alexandria database", "space_group": "C222", "cell": {"a": 8.595, "b": 8.844, "c": 8.978}, "sites": [["Ag", "2a", 0, 0, 0], ["Ag", "4k", 0.25, 0.25, 0.8375], ["W", "2d", 0, 0, 0.5], ["Cl", "4g", 0, 0.2738, 0], ["Cl", "4h", 0, 0.2606, 0.5], ["Cl", "8l", 0.1959, 0.0019, 0.3135]]}}, "values": {"formation_energy_eV_per_atom": -0.732, "energy_above_hull_meV_per_atom": 55, "band_gap_eV": 0.47, "gap_is_direct": false, "least_direct_gap_eV": 0.7, "density_g_per_cm3": 4.33, "volume_Å3_per_atom": 25.28, "magnetic_order": "ferromagnetic", "kind_of_order_is_decided_in_this_method": false, "net_moment_μB_per_formula_unit": 1.0, "band_gap_with_spin_orbit_eV": 0.49, "dimensions_of_bonding": 3, "is_polar": false, "nearest_neighbours_Å": {"W–Cl": 2.28, "Ag–Cl": 2.48}, "neighbours": {"Ag1": "6 Cl (2 at 2.48 and 4 at 3.03 Å, the nearest two 180° apart) and 4 Ag at 3.21 Å", "Ag2": "4 Cl (2 at 2.49 and 2 at 2.64 Å) and 2 Ag at 3.21 Å [AgCl₄ tetrahedron, angles 102 to 129°]", "W": "6 Cl (2 at 2.28 and 4 at 2.39 Å) [WCl₆ octahedron]", "Cl1": "3 Ag (1 at 2.48 and 2 at 2.49 Å)", "Cl2": "1 W at 2.28 Å", "Cl3": "1 W at 2.39 Å and 2 Ag at 2.64 and 3.03 Å"}, "lowest_mixture_of_other_formulas": [{"formula": "AgCl", "space_group": "Fm-3m", "share_of_atoms": 0.5, "formation_energy_eV_per_atom": -0.617, "structure_is_from": "the Materials Project"}, {"formula": "WCl5", "space_group": "P-1", "share_of_atoms": 0.5, "formation_energy_eV_per_atom": -0.957, "structure_is_by_analogy": true}], "energy_above_that_mixture_meV_per_atom": 55}, "notes_on_the_results": {"notes": ["Through its 6 Cl, Ag1 shares edges with 4 Ag and 2 W. Through its 4 Cl, Ag2 shares edges with 2 Ag, and corners with 2 Ag (Ag–Cl–Ag 161°) and 2 W. Through its 6 Cl, W shares edges with 2 Ag, and corners with 4 Ag.", "The magnetic order is undecided, since the lowest states are too close to rank with confidence.", "The gap depends on the order: in r²SCAN+U+rVV10 and on the same k-points, another state, with opposed spins and no net moment, has a gap that is 0.11 eV wider.", "Occupations of the d shells' natural orbitals, out of 1 for each spin, with U = 3 eV on W: W, majority 0.98, 0.47, 0.41, 0.36, 0.34 and minority 0.43, 0.40, 0.27 × 2, 0.21.", "The electrons with a U may settle in several states, and this is the lowest that a search found in this cell.", "The band gap is indirect, from the zone-boundary point k = (0.5, 0.5, 0) to the zone-boundary point k = (0, 0, 0.5). Both edges of the gap belong to the majority spin. The least direct gap within one spin lies at the zone-boundary point k = (0.5, 0.5, 0). Here k is in the reciprocal axes of the conventional cell.", "The gap in r²SCAN+U+rVV10 may be too narrow, but a U on Mo or W can also open a gap in a crystal that is really a metal."]}, "run_times": {"relaxation_and_ground_state": ["The learned potential PET-MAD, first guess at the structure, which DFT may not use (12 atoms): 14 s on 4 vCPUs (Intel Xeon).", "r²SCAN+U+rVV10 single point, 11 runs (12 atoms): from 11 s (36 k-points, light settings) to 38 s (64 k-points, spin-polarised, light settings) on 4 vCPUs (Intel Xeon), summing to 4.6 min.", "r²SCAN+U+rVV10 single point, 13 runs (spin-polarised): from 17 s (24 atoms, 24 k-points, light settings) to 68 s (24 atoms, 72 k-points) on 16 vCPUs (Intel Xeon), summing to 6.8 min.", "r²SCAN+U+rVV10 search for the lowest filling of the orbitals, 2 runs (12 atoms, 8 k-points, spin-polarised, light settings): 25 s to 6.4 min each on 4 vCPUs (Intel Xeon).", "r²SCAN+U+rVV10 relaxation (12 atoms, 72 k-points, spin-polarised, 8 steps): 46 s on 16 vCPUs (Intel Xeon).", "r²SCAN+U+rVV10 single point with band energies, 4 runs (12 atoms, spin-polarised): from 13 s (36 k-points, bands at 14 k-points) to 43 s (144 k-points, bands at 47 k-points) on 16 vCPUs (Intel Xeon), summing to 2.0 min.", "r²SCAN+U+rVV10+SOC single point with band energies (12 atoms, 36 k-points, bands at 14 k-points): 28 s on 16 vCPUs (Intel Xeon).", "Together these used 3.5 vCPU-hours."]}}